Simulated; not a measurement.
{"formula": "Zr6FeSe2", "space_group": "Pnnm", "property": "relaxed structure and formation energy", "method": {"name": "r²SCAN", "program": "dft", "known_error": "On magnetic metals in our tests, it missed measured formation enthalpies by 0.08 eV per atom and volumes by 2% on average. Its competing phases and elements may have used any of our builds. Put on one zero, their energies agreed within 0.13 meV per atom in nine of ten, but about one magnetic run in fifty ended in another state."}, "notes": ["A learned potential took the relaxation's first steps, and DFT finished it. No distortion of lower symmetry was looked for, except any that an order of spins or orbitals brings, so the crystal may be unstable against one.", "The hull is built from a list of measured and predicted phases of these elements, in the same method. Most of those were relaxed by a learned potential and then loosely by DFT, which in a few left the potential's cell as it was.", "In our tests the cohesive energies of 22 transition metals missed by 0.4 eV per atom on average, and a compound carries its elements' errors in proportion.", "The states at the Fermi level are averaged over about 0.1 eV.", "A label such as Zr1 counts that element's sites, in the structure's order.", "The relaxed crystal is itself among the listed phases, one from the Materials Project.", "r²SCAN can give a metal moments that are too large, or that the real one lacks, and can choose the wrong order."], "caution": "Some of these results are doubtful; see the notes after them.", "values": {"formation_energy_eV_per_atom": -0.728, "energy_above_hull_meV_per_atom": 10, "cohesive_energy_eV_per_atom": 5.6, "band_gap_eV": 0.0, "states_at_fermi_level_per_eV_per_atom": 0.69, "unenhanced_sommerfeld_coefficient_mJ_per_K2_per_mol_of_atoms": 1.62, "density_g_per_cm3": 6.93, "volume_Å3_per_atom": 20.27, "magnetic_order": "antiferromagnetic", "kind_of_order_is_decided_in_this_method": false, "net_moment_μB_per_formula_unit": 0.0, "dimensions_of_bonding": 3, "is_polar": false, "nearest_neighbours_Å": {"Zr–Fe": 2.64, "Zr–Se": 2.74}, "neighbours": {"Zr1": "2 Se at 2.87 and 2.99 Å, 1 Fe at 3.06 Å and 11 Zr at 3.15 to 3.53 Å", "Zr2": "2 Fe at 2.64 Å (84° apart), 1 Se at 2.92 Å and 11 Zr at 3.09 to 3.53 Å", "Zr3": "2 Fe at 2.64 Å, 3 Se (1 at 2.79 and 2 at 2.81 Å) and 10 Zr at 3.23 to 3.80 Å", "Zr4": "2 Fe at 2.71 Å, 2 Se at 2.83 Å and 10 Zr at 3.15 to 3.53 Å", "Zr5": "3 Se (1 at 2.75 and 2 at 2.81 Å), 10 Zr at 3.09 to 3.77 Å and 1 Fe at 3.15 Å", "Zr6": "4 Se (2 at 2.74 and 2 at 2.75 Å), 1 Fe at 3.14 Å and 10 Zr at 3.20 to 3.80 Å", "Fe": "9 Zr (6 at 2.64 to 2.71 and 3 at 3.06 to 3.15 Å)", "Se1": "8 Zr at 2.75 to 2.99 Å", "Se2": "7 Zr at 2.74 to 2.87 Å"}, "shortest_distances_of_other_pairs_Å": {"Fe–Fe": 3.53}, "lowest_mixture_of_other_formulas": [{"formula": "Zr2Se", "space_group": "Pnnm", "share_of_atoms": 0.667, "formation_energy_eV_per_atom": -1.058, "structure_is_from": "the Materials Project"}, {"formula": "ZrFe2", "space_group": "Fd-3m", "share_of_atoms": 0.167, "formation_energy_eV_per_atom": -0.199, "structure_is_from": "the Materials Project"}, {"formula": "Zr", "share_of_atoms": 0.167}], "energy_above_that_mixture_meV_per_atom": 10}, "structure": {"cell": {"a": 12.97, "b": 15.919, "c": 3.534}, "sites": [["Zr", "4g", 0.0247, 0.1046, 0], ["Zr", "4g", 0.0893, 0.578, 0], ["Zr", "4g", 0.3048, 0.7022, 0], ["Zr", "4g", 0.335, 0.4873, 0], ["Zr", "4g", 0.3827, 0.92, 0], ["Zr", "4g", 0.4094, 0.2453, 0], ["Fe", "4g", 0.2598, 0.0905, 0], ["Se", "4g", 0.0657, 0.2894, 0], ["Se", "4g", 0.1892, 0.8499, 0]], "relaxed_in": "r²SCAN", "before_relaxation": {"source": "a calculated one from the Materials Project", "space_group": "Pnnm", "cell": {"a": 12.931, "b": 16.042, "c": 3.51}, "sites": [["Zr", "4g", 0.0274, 0.1048, 0], ["Zr", "4g", 0.0911, 0.5789, 0], ["Zr", "4g", 0.3004, 0.6975, 0], ["Zr", "4g", 0.3334, 0.4874, 0], ["Zr", "4g", 0.3814, 0.9208, 0], ["Zr", "4g", 0.4137, 0.2452, 0], ["Fe", "4g", 0.2582, 0.0874, 0], ["Se", "4g", 0.0706, 0.2905, 0], ["Se", "4g", 0.1869, 0.848, 0]]}}, "notes_on_the_results": {"notes": ["Through its 1 to 4 Se, each Zr shares a face with 0 to 1 Zr, edges with 0 to 7 Zr, and corners with 7 to 15 Zr (Zr–Se–Zr 68 to 145°). That count leaves out Fe.", "The formation energy is relative to ω-Zr (lower in r²SCAN than its usual form), ferromagnetic bcc Fe and trigonal Se.", "Learned potentials relaxed some other structures of this formula and put them higher, and DFT didn't calculate them, so one may still be lower. The nearest is in space group P-62m, and is estimated to lie about 20 meV per atom higher.", "The magnetic order is undecided, since the lowest states are too close to rank with confidence."]}, "run_times": {"relaxation_and_ground_state": ["The learned potential PET-OMat, first guess at the structure, which DFT may not use (36 atoms): 10 s on 4 vCPUs (Intel Xeon).", "r²SCAN single point, 30 runs: from 26 s (36 atoms, 20 k-points, spin-polarised) to 5.5 min (36 atoms, 128 k-points, spin-polarised) on 16 vCPUs, summing to 73 min.", "r²SCAN relaxation, 5 runs: from 79 s (36 atoms, 72 k-points, 8 steps) to 12 min (72 atoms, 32 k-points, spin-polarised, 6 steps) on 16 vCPUs (Intel Xeon), summing to 29 min.", "r²SCAN single point with band energies (72 atoms, 64 k-points, bands at 69 k-points, spin-polarised): 12 min on 16 vCPUs (Intel Xeon).", "Together these used 30 vCPU-hours."]}}